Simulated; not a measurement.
{"material": "amorphous SiO₂/largely crystalline HfO₂ with an oxide layer of 50% Nb and 50% Ta", "family": "dipole layers between amorphous silica and largely crystalline hafnia", "design": {"dopant": "Nb", "codopant": "Ta", "share": 50}, "added_cations_1e14_per_cm2": {"Nb": 3.63, "Ta": 3.63}, "method": "Learned potentials made this structure. NEP89 quenched the two films, and PET-MAD relaxed them, and then, with every mass set to 25 u, melted the middle of the stack at 5000 K, held it at 3200 K for 4.5 ps, cooled it to 1400 K in 9 ps and then to 100 K, and relaxed it. r²SCAN at 500 eV (PAW, Γ point, dipole correction) then relaxed it for up to 12 steps, towards 0.12 eV/Å. Atoms tagged 0 stayed where the potentials put them, and those tagged 2 moved as one body. The undoped stacks' and crystalline oxides' values were calculated beforehand in the DFT code, with the same PAW files. A threshold shift is the vacuum step of a blank, which is the same stack with a layer of HfO₂, less this stack's.", "check_against_measurements": "This method missed its check: for six elements, differences between mean shifts were 0.32 V off, where 0.25 was allowed and predicting no change gives 0.44. That supports a large change's direction, and not its size. The other quantities are unchecked. No measured shift was compared for Nb.", "limits": "There is no silicon channel, gate metal or fixed charge, and the layer was put at the interface by hand. The potentials have no explicit long-range electrostatics. PET-MAD's energies favour large dipoles more than r²SCAN's do, so it probably exaggerates differences between layers. The slab's free faces can set its gap. The melt's height is fixed by an assumed volume for each oxide, which the added thickness mostly repeats.", "note": "This is one small glass. Its step scatters from glass to glass by 0.6 to 1.2 V, depending on the layer, so only the mean of many is a prediction. A state's shares are as the DFT code divides it among the atoms, and another division would give other shares.", "zero_of_the_shifts": "The blank only adds HfO₂ to HfO₂, which should shift nothing, yet its vacuum step lies 0.26 ± 0.05 V from that of the stack with no layer, for an unknown cause. So the zero of these shifts is unsure by about that much, and those from the blank were mostly more negative than the measured ones. This layer's mean shift is negative from the blank and positive from the stack with no layer, so the calculation doesn't show which way it moves a threshold.", "threshold_shift_of_all_cells_V": {"mean": -0.201, "standard_error": 0.067, "cells": 128, "mean_from_the_stack_with_no_layer": 0.063}, "r2SCAN": {"vacuum_step_hafnia_less_silica_eV": -2.07, "slab_gap_eV": 3.803, "highest_filled_state_shares": {"O": 0.96, "Si": 0.03, "Hf": 0.0, "Ta": 0.01, "Nb": 0.0}, "lowest_empty_state_shares": {"O": 0.31, "Si": 0.0, "Hf": 0.08, "Ta": 0.24, "Nb": 0.36}, "threshold_shift_V": 1.336, "largest_force_left_eV_per_angstrom": 0.077, "dopants": {"Nb": {"effective_coordination_number": 4.1, "oxygen_bond_angstrom": 1.883, "share_of_its_oxygens_on_Si": 0.18, "share_of_its_oxygens_on_Hf": 0.53}, "Ta": {"effective_coordination_number": 5.58, "oxygen_bond_angstrom": 1.981, "share_of_its_oxygens_on_Si": 0.23, "share_of_its_oxygens_on_Hf": 0.59}}, "Si_O_Si_bridges": 43, "oxygens_on_one_Si": 10, "O_O_bonds": 0}, "structure_from_the_learned_potentials": {"cell_angstrom": [10.5, 10.5, 30.0], "elements": "O O Si O O O O O O O Si O O O Si Si O O Si Si O O Si Si O O Si O Si Si O Si Si Si Si Si O Si Si O Si O Si O O O O O Si O O O O O O Si O O O O O O O Si O O Si O O O O O O Hf Hf Hf O O O Hf O O O O O Hf O O O Hf Hf Hf O O O Hf O O O O O Hf O O O O O O O Hf O O O O Hf O Hf O O Hf Hf O O O Hf O O O O O Hf O Hf Hf Hf Hf O Hf O O O Hf O Hf Ta O Ta Nb O O O O O O O O O O Ta O O O Nb O O Nb O O Ta O Nb O", "tags": "1010001011010010111101101000001110001111111110101111000010000010000101112211222121112211111212222121121221212212111112122111222222211112111222211111111111111111111111111111", "positions_angstrom": [[8.286, 8.494, 10.136], [10.096, 2.97, 6.193], [0.7, 10.027, 11.333], [10.276, 7.886, 8.317], [8.275, 9.634, 7.673], [0.673, 5.413, 7.435], [8.302, 4.802, 10.501], [6.567, 9.819, 5.528], [1.26, 6.621, 9.93], [0.701, 0.922, 12.159], [7.968, 6.648, 6.542], [4.962, 8.027, 14.511], [10.433, 0.871, 7.738], [6.603, 4.826, 8.534], [3.838, 8.819, 13.648], [10.237, 1.318, 6.183], [7.727, 3.677, 17.907], [9.654, 2.45, 10.823], [7.158, 1.598, 11.809], [1.441, 5.776, 11.302], [8.426, 7.992, 5.686], [3.727, 2.921, 11.238], [4.27, 4.397, 11.708], [3.906, 7.888, 8.092], [2.109, 9.267, 11.496], [9.047, 0.356, 5.559], [1.273, 0.52, 8.569], [5.052, 3.951, 6.713], [8.095, 9.594, 6.06], [8.754, 8.41, 8.625], [5.516, 4.948, 10.813], [3.625, 9.361, 10.885], [3.504, 1.886, 10.022], [2.573, 0.771, 6.029], [4.541, 2.48, 7.164], [5.128, 10.182, 6.193], [3.962, 0.409, 10.524], [10.004, 2.006, 12.344], [8.269, 9.362, 11.472], [7.5, 8.691, 12.726], [6.802, 4.306, 10.081], [4.443, 8.735, 12.126], [9.694, 4.019, 14.394], [3.004, 5.357, 11.46], [1.074, 6.436, 12.722], [2.347, 10.496, 7.465], [5.882, 1.574, 12.832], [4.578, 6.407, 7.943], [9.652, 3.931, 10.201], [0.447, 4.545, 10.926], [4.888, 4.435, 13.209], [6.843, 2.73, 10.652], [7.896, 7.128, 8.111], [5.435, 1.147, 6.875], [3.135, 2.264, 6.367], [9.962, 4.317, 7.156], [7.423, 0.181, 11.053], [4.354, 2.448, 8.77], [2.32, 7.533, 7.854], [6.473, 6.124, 6.185], [8.878, 5.3, 6.432], [1.109, 0.936, 5.348], [3.983, 8.486, 9.588], [0.96, 6.769, 8.329], [9.624, 3.639, 8.602], [4.681, 8.892, 7.079], [5.628, 5.337, 7.336], [1.987, 1.728, 9.42], [3.78, 10.468, 5.269], [9.839, 9.366, 11.9], [0.077, 3.057, 13.418], [0.611, 10.09, 9.71], [5.682, 5.684, 22.72], [6.937, 2.182, 24.301], [10.184, 5.732, 20.397], [6.152, 1.868, 20.691], [8.405, 5.686, 22.907], [5.683, 2.182, 22.719], [5.645, 0.433, 24.676], [6.395, 10.118, 17.057], [5.643, 7.438, 24.676], [3.021, 9.211, 19.845], [9.545, 7.686, 21.109], [4.346, 7.242, 21.112], [0.39, 3.934, 24.668], [9.522, 7.434, 23.194], [6.302, 2.693, 15.237], [1.435, 7.026, 20.56], [9.699, 3.918, 21.147], [3.486, 0.624, 19.173], [4.421, 5.958, 17.047], [6.939, 9.18, 24.301], [5.808, 5.659, 18.835], [3.158, 2.185, 22.916], [5.686, 9.179, 22.718], [9.52, 3.934, 23.193], [0.391, 0.433, 24.669], [5.775, 7.598, 17.162], [8.407, 9.183, 22.908], [8.171, 5.915, 19.833], [10.136, 10.395, 16.564], [4.269, 7.437, 23.206], [0.428, 7.784, 15.883], [8.087, 7.432, 24.724], [2.832, 3.934, 24.728], [1.807, 0.824, 20.358], [5.644, 3.936, 24.676], [2.407, 1.166, 17.623], [8.084, 3.934, 24.72], [1.682, 9.183, 24.301], [4.465, 4.299, 21.051], [0.39, 7.434, 24.669], [10.13, 2.268, 18.82], [5.134, 2.144, 18.999], [6.366, 5.313, 20.739], [7.128, 6.522, 14.494], [0.584, 2.432, 20.576], [0.433, 5.678, 22.712], [4.496, 0.528, 21.092], [1.683, 5.682, 24.3], [6.939, 5.684, 24.301], [8.0, 8.937, 15.832], [7.034, 0.1, 20.626], [1.657, 4.122, 20.399], [9.52, 0.435, 23.195], [3.155, 9.186, 22.915], [2.831, 0.435, 24.731], [3.156, 5.686, 22.914], [0.43, 2.182, 22.714], [8.086, 0.433, 24.723], [4.271, 0.435, 23.207], [9.808, 0.2, 21.05], [1.122, 9.118, 20.56], [5.14, 9.044, 20.546], [8.542, 9.309, 20.269], [4.272, 3.936, 23.204], [8.48, 1.612, 12.808], [6.498, 4.584, 14.357], [4.878, 1.194, 16.568], [0.432, 9.179, 22.714], [8.403, 2.183, 22.907], [1.684, 2.184, 24.3], [2.83, 7.434, 24.729], [3.001, 5.665, 20.403], [1.413, 6.693, 14.675], [9.275, 3.279, 15.779], [4.977, 1.248, 14.509], [9.656, 3.598, 17.627], [2.43, 8.19, 14.025], [8.3, 4.315, 13.627], [2.897, 6.029, 15.626], [7.902, 9.064, 18.297], [3.196, 6.07, 18.545], [3.352, 2.356, 14.764], [8.639, 6.783, 17.276], [7.102, 3.558, 20.808], [10.319, 5.091, 18.5], [6.019, 4.856, 16.302], [7.234, 7.017, 18.363], [6.801, 7.938, 20.221], [7.237, 1.292, 17.484], [0.114, 5.277, 14.815], [9.716, 8.797, 17.0], [3.756, 10.404, 13.967], [1.161, 3.465, 16.744], [2.732, 2.637, 16.527], [10.374, 8.977, 18.978], [4.1, 3.745, 17.243], [6.098, 2.87, 17.215], [5.114, 9.865, 18.657], [6.872, 8.298, 14.44], [6.151, 10.258, 15.0]]}, "structure_after_r2SCAN": {"cell_angstrom": [10.5, 10.5, 30.0], "elements": "O O Si O O O O O O O Si O O O Si Si O O Si Si O O Si Si O O Si O Si Si O Si Si Si Si Si O Si Si O Si O Si O O O O O Si O O O O O O Si O O O O O O O Si O O Si O O O O O O Hf Hf Hf O O O Hf O O O O O Hf O O O Hf Hf Hf O O O Hf O O O O O Hf O O O O O O O Hf O O O O Hf O Hf O O Hf Hf O O O Hf O O O O O Hf O Hf Hf Hf Hf O Hf O O O Hf O Hf Ta O Ta Nb O O O O O O O O O O Ta O O O Nb O O Nb O O Ta O Nb O", "tags": "1010001011010010111101101000001110001111111110101111000010000010000101112211222121112211111212222121121221212212111112122111222222211112111222211111111111111111111111111111", "positions_angstrom": [[8.29, 8.475, 10.137], [10.096, 2.97, 6.193], [0.697, 10.024, 11.328], [10.276, 7.886, 8.317], [8.275, 9.634, 7.673], [0.673, 5.413, 7.435], [8.294, 4.792, 10.503], [6.567, 9.819, 5.528], [1.253, 6.62, 9.926], [0.694, 0.918, 12.156], [7.968, 6.648, 6.542], [4.908, 8.028, 14.504], [10.433, 0.871, 7.738], [6.603, 4.826, 8.534], [3.792, 8.814, 13.623], [10.237, 1.318, 6.183], [7.651, 3.668, 17.852], [9.645, 2.44, 10.817], [7.155, 1.585, 11.787], [1.42, 5.772, 11.291], [8.426, 7.992, 5.686], [3.702, 2.927, 11.229], [4.245, 4.4, 11.691], [3.906, 7.888, 8.092], [2.106, 9.266, 11.488], [9.047, 0.356, 5.559], [1.273, 0.52, 8.569], [5.052, 3.951, 6.713], [8.095, 9.594, 6.06], [8.754, 8.41, 8.625], [5.499, 4.93, 10.8], [3.619, 9.364, 10.873], [3.493, 1.888, 10.013], [2.573, 0.771, 6.029], [4.541, 2.48, 7.164], [5.128, 10.182, 6.193], [3.952, 0.413, 10.52], [9.993, 1.994, 12.335], [8.267, 9.352, 11.464], [7.483, 8.688, 12.714], [6.795, 4.297, 10.074], [4.433, 8.735, 12.117], [9.637, 4.028, 14.344], [2.984, 5.372, 11.471], [1.01, 6.434, 12.697], [2.347, 10.496, 7.465], [5.864, 1.554, 12.794], [4.578, 6.407, 7.943], [9.642, 3.922, 10.198], [0.443, 4.532, 10.913], [4.857, 4.437, 13.197], [6.842, 2.721, 10.64], [7.896, 7.128, 8.111], [5.435, 1.147, 6.875], [3.135, 2.264, 6.367], [9.962, 4.317, 7.156], [7.432, 0.173, 11.03], [4.354, 2.448, 8.77], [2.32, 7.533, 7.854], [6.473, 6.124, 6.185], [8.878, 5.3, 6.432], [1.109, 0.936, 5.348], [3.986, 8.486, 9.585], [0.96, 6.769, 8.329], [9.624, 3.639, 8.602], [4.681, 8.892, 7.079], [5.628, 5.337, 7.336], [1.976, 1.734, 9.418], [3.78, 10.468, 5.269], [9.833, 9.364, 11.899], [0.05, 3.061, 13.406], [0.612, 10.086, 9.707], [5.55, 5.685, 22.665], [6.805, 2.183, 24.246], [10.064, 5.724, 20.338], [6.031, 1.869, 20.639], [8.273, 5.687, 22.852], [5.551, 2.183, 22.664], [5.513, 0.434, 24.621], [6.307, 10.117, 17.025], [5.511, 7.44, 24.621], [2.907, 9.216, 19.792], [9.417, 7.69, 21.052], [4.236, 7.234, 21.053], [0.258, 3.935, 24.613], [9.389, 7.435, 23.139], [6.254, 2.689, 15.214], [1.316, 7.033, 20.519], [9.569, 3.917, 21.091], [3.37, 0.631, 19.118], [4.331, 5.948, 17.001], [6.807, 9.182, 24.246], [5.691, 5.646, 18.785], [3.025, 2.186, 22.86], [5.554, 9.18, 22.663], [9.388, 3.935, 23.138], [0.259, 0.434, 24.614], [5.689, 7.593, 17.123], [8.275, 9.184, 22.852], [8.047, 5.898, 19.789], [10.045, 10.414, 16.514], [4.137, 7.438, 23.151], [0.369, 7.814, 15.848], [7.955, 7.433, 24.669], [2.7, 3.935, 24.673], [1.7, 0.845, 20.309], [5.512, 3.937, 24.621], [2.324, 1.174, 17.552], [7.952, 3.935, 24.665], [1.55, 9.184, 24.246], [4.331, 4.31, 21.0], [0.258, 7.435, 24.614], [10.031, 2.278, 18.747], [5.0, 2.146, 18.959], [6.232, 5.323, 20.685], [7.078, 6.514, 14.472], [0.442, 2.426, 20.516], [0.301, 5.679, 22.657], [4.38, 0.528, 21.04], [1.551, 5.683, 24.245], [6.807, 5.685, 24.246], [7.937, 8.929, 15.794], [6.915, 0.104, 20.584], [1.516, 4.129, 20.349], [9.388, 0.436, 23.14], [3.023, 9.188, 22.86], [2.699, 0.436, 24.676], [3.024, 5.687, 22.859], [0.298, 2.183, 22.658], [7.954, 0.434, 24.668], [4.139, 0.436, 23.152], [9.691, 0.217, 21.0], [1.01, 9.123, 20.511], [5.016, 9.043, 20.481], [8.428, 9.318, 20.219], [4.14, 3.937, 23.149], [8.469, 1.597, 12.799], [6.466, 4.578, 14.328], [4.789, 1.213, 16.51], [0.3, 9.18, 22.658], [8.271, 2.184, 22.852], [1.552, 2.184, 24.245], [2.697, 7.435, 24.674], [2.866, 5.667, 20.339], [1.344, 6.699, 14.643], [9.184, 3.285, 15.72], [4.921, 1.246, 14.451], [9.571, 3.618, 17.558], [2.384, 8.179, 13.99], [8.25, 4.318, 13.559], [2.816, 6.006, 15.582], [7.813, 9.065, 18.25], [3.086, 6.062, 18.485], [3.317, 2.382, 14.692], [8.562, 6.796, 17.252], [6.959, 3.567, 20.779], [10.233, 5.108, 18.444], [5.948, 4.86, 16.273], [7.14, 7.012, 18.316], [6.69, 7.946, 20.16], [7.128, 1.284, 17.481], [0.019, 5.3, 14.795], [9.649, 8.818, 16.957], [3.695, 10.4, 13.942], [1.082, 3.464, 16.665], [2.655, 2.638, 16.448], [10.281, 8.997, 18.937], [4.016, 3.747, 17.19], [6.0, 2.878, 17.167], [5.005, 9.876, 18.603], [6.814, 8.291, 14.408], [6.088, 10.26, 14.976]]}, "run_times": ["melt and quench of 2 cells with the learned potential PET-MAD, 64 runs (172 atoms): 2,566 to 5,999 s each on 4 vCPUs (AMD EPYC, Intel Xeon).", "r²SCAN relaxation, 128 runs (172 atoms): 135 to 1,030 s each on 16 vCPUs (AMD EPYC, Intel Xeon).", "HSE06 single point, 4 runs (172 atoms): 442 to 1,088 s each on 16 vCPUs (AMD EPYC, Intel Xeon)."]}